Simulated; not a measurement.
{"material": "A free film of monoclinic (P2₁/c) ZrO2 with (111) faces, 5 layers of cations thick, with its lattice free, bare", "series": ["A free film of monoclinic (P2₁/c) ZrO2 with (111) faces, 5 layers of cations thick, bare. What changes is the strain.", "A free film of a compound in the phase monoclinic (P2₁/c) with (111) faces, 5 layers of cations thick, with its lattice free, bare. What changes is the compound.", "A free film of ZrO2 with faces that come from the fluorite cube's {111}, 5 layers of cations thick, with its lattice free, bare. What changes is the phase and its face.", "A free film of monoclinic (P2₁/c) ZrO2 with (111) faces, with its lattice free, bare. What changes is the thickness."], "method": "Plane-wave PAW DFT in VASP 6.6.1, with static nuclei and a 600 eV cutoff, on a neutral periodic film of Zr20O40 with 14 Å of vacuum and a dipole correction. It was cut from the crystal's r²SCAN+rVV10 structure (indexed on a cell of 5.130, 5.234 and 5.291 Å at 90.0°, 99.1° and 90.0°), with a face of 7.328 × 7.442 Å at 115.0°. Energies are on a 1×2 k-mesh that is shifted off Γ. Levels are on a 2×2 one with Γ, which can miss a band's edge, and so are HSE06's energies, as differences from r²SCAN+rVV10's. One-shot HSE06 is HSE06's energy and levels on r²SCAN+rVV10's orbitals, without self-consistency. There is no vibrational energy, substrate or electrode. It began as the film that was found at that lattice with the help of the learned potential PET-MAD, whose search is in its own record, and r²SCAN+rVV10 then relaxed its atoms and its face's cell, with steps from PET-MAD. Areas are those before that, and its bonds are compared with the crystal's with that strain undone. Every atom was free, with no symmetry. The other functionals' values are single points on that structure and on its crystal's. By our own marks, a film keeps its phase if at most a twentieth of its middle layers' bonds break, as few are new, and as vectors they lie within 0.42 Å of the crystal's on average. A bond that moves by over 1.2 Å counts as broken.", "known_errors": ["r²SCAN+rVV10's bare surface energies, as means over Wulff shapes, against 17 measured on oxides, nearly all by calorimetry on powders: 28% off on average (our mark is 25%), and 7 are too large in size; the changes between them are 79% off (mark 50%), and 37 of 49 go the right way. This missed our marks. The measurements disagree too: monoclinic ZrO2 has 3.45 J/m² by its heat of solution (Radha et al., 2009), and 1.93 by that of adsorbing water (Drazin and Castro, 2015).", "r²SCAN+rVV10's shifts of the outer atoms, against 18 from diffraction on TiO2, Al2O3, MgO and ZnO: 64% off on average (our mark is 40%), and 12 are too large in size; 16 of 18 have the right sign. This missed our marks.", "The crystals' ionisation energies in HSE06, one-shot or self-consistent, against 9 from photoemission on oxides and GaN: 7% off on average (our mark is 10%), and 3 are too large in size; the changes between them are 71% off (mark 50%), and 24 of 27 go the right way. This missed our marks.", "A search with twice the effort, from another seed, found a lower form, by over 0.02 J/m², in 0 of 40 bare films that keep their phase. The largest gain was 0.00 J/m², or 0% of their mean surface energy.", "The records give the forms so found, but a film with no such start may have missed as much.", "In PBEsol, Quantum ESPRESSO's energies for each area differ from VASP's by 1.1% on average, in 82 of our bare films.", "On average over the 319 of our bare ZrO2 films that had both, one-shot HSE06 differs from self-consistent HSE06 by 0.2% in the energy for each area, +0.05 eV (+0.6%) in the ionisation energy and +0.12 eV (+2.4%) in the gap."], "thickness_at_the_crystal's_density_nm": 1.42, "r²SCAN+rVV10_phase": "Of the 56 bonds that its middle has as cut, it has broken 0, and it has made 0 new. As vectors they lie 0.13 Å from the crystal's. The coordination there is 6.7. So it keeps its phase.", "energies": {"about": "The film's energy over that of its crystal, for the area of its two faces, so it's their mean.", "surface_energy_J_per_m2": {"r²SCAN+rVV10": 1.503, "r²SCAN": 1.291, "PBEsol": 1.215, "LDA": 1.41, "one-shot HSE06": 1.171, "spread_as_percent_of_the_main_value": 22}, "the_compound's_usual_phase": "monoclinic (P2₁/c)", "the_film's_energy_over_that_phase's_crystal_meV_per_cation": {"r²SCAN+rVV10": 463.6, "r²SCAN": 398.3, "PBEsol": 374.6, "LDA": 434.7, "one-shot HSE06": 361.1}}, "r²SCAN+rVV10_stress": {"principal_strains_percent": [0.32, -2.54], "energy_gained_by_freeing_the_lattice_meV_per_cation": 18.8}, "levels_eV": {"the_top's_vacuum_over_the_bottom's": {"r²SCAN+rVV10": 0.0, "r²SCAN": 0.0, "PBEsol": 0.0, "LDA": 0.0}, "about_the_edges": "Against the vacuum beside each face. The film's own edges are its last filled and first empty levels, wherever in the film they lie. The crystal's edges are those of the bulk, placed by the mean potential at the middle layers' cations, so they leave out surface states and confinement.", "the_film's_own_edges": {"r²SCAN+rVV10": {"top": {"ionisation_energy": 7.18, "electron_affinity": 2.89}, "bottom": {"ionisation_energy": 7.18, "electron_affinity": 2.89}, "gap": 4.28}, "one-shot HSE06": {"top": {"ionisation_energy": 7.92, "electron_affinity": 2.43}, "bottom": {"ionisation_energy": 7.92, "electron_affinity": 2.43}, "gap": 5.5}}, "the_crystal's_edges": {"r²SCAN+rVV10": {"top": {"ionisation_energy": 7.19, "electron_affinity": 3.04}, "bottom": {"ionisation_energy": 7.19, "electron_affinity": 3.04}, "gap": 4.15}, "one-shot HSE06": {"top": {"ionisation_energy": 7.92, "electron_affinity": 2.61}, "bottom": {"ionisation_energy": 7.92, "electron_affinity": 2.61}, "gap": 5.31}}, "a_triplet's_energy_over_this_state_in_r²SCAN+rVV10": "about 4.5. "}, "r²SCAN+rVV10_structure": {"about": "Coordinations are Hoppe's effective ones, with their weighted bond lengths. An anion's charge is Bader's, with its hydrogens'. A face's anions are those down to 1.2 Å under its outer layer of cations.", "space_group_within_0.05_A": "P-1", "its_cut_leaves_two_like_faces": true, "the_crystal": {"coordination": 6.7, "bond_A": 2.143, "bader_charge_e": 2.67, "anions": ["4 O on 3 cations at 2.10 Å, -1.31 e", "4 O on 4 cations at 2.21 Å, -1.36 e"]}, "layers_of_cations_from_the_top": {"coordination": [5.6, 6.6, 6.7, 6.6, 5.6], "bond_A": [2.108, 2.129, 2.13, 2.129, 2.108], "bader_charge_e": [2.63, 2.67, 2.67, 2.67, 2.63]}, "spacings_between_them_A": [2.859, 2.881, 2.881, 2.859], "their_changes_from_the_crystal's_percent": [0.7, 1.5, 1.5, 0.7], "each_face's_anions_and_any_foreign_ones_inside": {"top": ["2 O on 2 cations at 2.00 Å, -1.26 e", "4 O on 3 cations at 2.15 Å, -1.33 e", "2 O on 4 cations at 2.21 Å, -1.35 e"], "bottom": ["2 O on 2 cations at 2.00 Å, -1.26 e", "4 O on 3 cations at 2.15 Å, -1.34 e", "2 O on 4 cations at 2.21 Å, -1.35 e"]}, "cell_A": [[7.188, 0.086, 0.0], [-3.01, 6.685, 0.0], [0.0, 0.0, 27.7]], "fractional_positions": {"O": "0.3399 0.2436 0.7471; 0.9739 0.3439 0.7380; 0.5271 0.9530 0.7355; 0.9569 0.8449 0.7287; 0.1800 0.6685 0.6887; 0.5828 0.5481 0.6874; 0.1216 0.1650 0.6702; 0.7410 0.2563 0.6669; 0.7215 0.9104 0.6446; 0.3468 0.0006 0.6378; 0.8924 0.6238 0.6293; 0.3048 0.4962 0.6227; 0.5344 0.3303 0.5846; 0.9442 0.1981 0.5785; 0.4890 0.8272 0.5706; 0.1182 0.9165 0.5632; 0.0789 0.5674 0.5412; 0.7110 0.6625 0.5348; 0.2557 0.2915 0.5235; 0.6652 0.1611 0.5185; 0.8988 0.9913 0.4815; 0.3083 0.8608 0.4765; 0.8531 0.4899 0.4652; 0.4850 0.5850 0.4588; 0.4459 0.2359 0.4368; 0.0750 0.3250 0.4294; 0.6198 0.9542 0.4215; 0.0296 0.8221 0.4154; 0.2589 0.6561 0.3773; 0.6715 0.5288 0.3707; 0.2172 0.1517 0.3622; 0.8423 0.2419 0.3555; 0.8231 0.8962 0.3331; 0.4422 0.9873 0.3298; 0.9810 0.6040 0.3126; 0.3841 0.4839 0.3114; 0.6070 0.3075 0.2713; 0.0370 0.1996 0.2645; 0.5901 0.8087 0.2620; 0.2239 0.9086 0.2529", "Zr": "0.2721 0.9885 0.7124; 0.8060 0.0481 0.7109; 0.2744 0.4285 0.7041; 0.8622 0.5358 0.7014; 0.6212 0.6421 0.6108; 0.1859 0.7118 0.6067; 0.6569 0.1186 0.6015; 0.2140 0.1836 0.5970; 0.9847 0.3045 0.5046; 0.5468 0.3766 0.5026; 0.0172 0.7758 0.4974; 0.5794 0.8479 0.4954; 0.3501 0.9688 0.4030; 0.9071 0.0336 0.3985; 0.3779 0.4405 0.3933; 0.9426 0.5102 0.3892; 0.7018 0.6169 0.2986; 0.2894 0.7237 0.2959; 0.7581 0.1046 0.2891; 0.2920 0.1638 0.2876"}}, "run_times": ["a crystal's r²SCAN+rVV10 relaxation in VASP, with steps from PET-MAD, 10 runs (12 to 24 atoms): 274 to 1,537 s each on 16 vCPUs (AMD EPYC, Intel Xeon).", "a search of the faces with the learned potential PET-MAD, 2 runs (60 atoms): 219 to 366 s each on 16 vCPUs (AMD EPYC, Intel Xeon).", "a film's r²SCAN+rVV10 relaxation in VASP, with steps from PET-MAD, 2 runs (60 atoms): 709 to 1,411 s each on 16 vCPUs (AMD EPYC).", "relaxations with the learned potential PET-MAD (60 atoms): 36 s on 8 vCPUs (AMD EPYC).", "a film's single points in VASP, in r²SCAN+rVV10, r²SCAN, PBEsol and the LDA, with Bader's charges by critic2 (60 atoms): 1,169 s on 16 vCPUs (Intel Xeon).", "a film's r²SCAN+rVV10 single point in VASP, as a triplet (60 atoms): 3,163 s on 16 vCPUs (AMD EPYC).", "a film's one-shot HSE06 single point in VASP, after one in r²SCAN+rVV10 (60 atoms): 1,442 s on 16 vCPUs (AMD EPYC).", "a crystal's single points in VASP, in r²SCAN+rVV10, r²SCAN, PBEsol and the LDA, with Bader's charges by critic2 (12 atoms): 274 s on 8 vCPUs (AMD EPYC).", "a crystal's one-shot HSE06 single point in VASP, after one in r²SCAN+rVV10, 2 runs (12 atoms): 165 to 197 s each on 8 vCPUs (AMD EPYC, Intel Xeon).", "a crystal's single points in VASP, in r²SCAN+rVV10, r²SCAN, PBEsol and the LDA, with Bader's charges by critic2 (12 atoms): 179 s on 16 vCPUs (AMD EPYC).", "a crystal's r²SCAN+rVV10 relaxation in VASP, with steps from PET-MAD, 2 runs (12 atoms): 330 to 446 s each on 8 vCPUs (Intel Xeon)."]}